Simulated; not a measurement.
{"formula": "Li2CuP4O12", "space_group": "P-1", "property": "relaxed structure and formation energy", "method": {"name": "r²SCAN", "program": "dft", "known_error": "On oxides and halides in our tests, it missed measured formation enthalpies by 0.07 eV per atom and volumes by 1% on average. Its competing phases and elements may have used any of our builds. Put on one zero, their energies agreed within 0.13 meV per atom in nine of ten, but about one magnetic run in fifty ended in another state."}, "notes": ["The hull is built from a list of measured and predicted phases of these elements, in the same method. Most of those were relaxed by a learned potential and then loosely by DFT, which in a few left the potential's cell as it was.", "In our tests the cohesive energies of 22 transition metals missed by 0.4 eV per atom on average, and a compound carries its elements' errors in proportion.", "A label such as P1 counts that element's sites, in the structure's order.", "The formation energy is relative to bcc Li, fcc Cu, black P (measured enthalpies usually start from red P or else from white P, which lies higher) and O₂ molecules.", "r²SCAN can choose the wrong magnetic order, or give one to a crystal that really has none."], "caution": "Some of these results are doubtful; see the notes after them.", "values": {"formation_energy_eV_per_atom": -2.228, "energy_above_hull_meV_per_atom": 9, "cohesive_energy_eV_per_atom": 5.11, "band_gap_eV": 1.98, "gap_is_direct": false, "least_direct_gap_eV": 2.43, "density_g_per_cm3": 2.9, "volume_Å3_per_atom": 11.85, "magnetic_order": "ferromagnetic", "kind_of_order_is_decided_in_this_method": false, "net_moment_μB_per_formula_unit": 1.0, "dimensions_of_bonding": 3, "is_polar": false, "nearest_neighbours_Å": {"P–O": 1.47, "Cu–O": 1.92, "Li–O": 1.95}, "neighbours": {"Li": "5 O at 1.95 to 2.18 Å", "Cu": "4 O (2 at 1.92 and 2 at 1.93 Å) [CuO₄ square, angles 85 to 95°]", "P1 and P2": "4 O at 1.47 to 1.60 Å", "O1 and O3": "1 P at 1.51 to 1.52 Å, 1 Cu at 1.92 to 1.93 Å and 1 Li at 2.10 to 2.18 Å", "O2 and O5": "2 P at 1.59 to 1.60 Å (131 to 142° apart)", "O4": "1 P at 1.48 Å and 2 Li at 1.95 and 2.07 Å", "O6": "1 P at 1.47 Å and 1 Li at 1.96 Å"}, "shortest_distances_of_other_pairs_Å": {"Li–Li": 2.84, "Li–Cu": 3.12}, "lowest_mixture_of_other_formulas": [{"formula": "LiCuP3O9", "space_group": "P2_12_12_1", "share_of_atoms": 0.737, "formation_energy_eV_per_atom": -2.157, "structure_is_from": "the Materials Project"}, {"formula": "LiPO3", "space_group": "P2/c", "share_of_atoms": 0.263, "formation_energy_eV_per_atom": -2.458}], "energy_above_that_mixture_meV_per_atom": 9}, "structure": {"cell": {"a": 5.175, "b": 6.902, "c": 7.05, "alpha": 107.83, "beta": 94.59, "gamma": 107}, "sites": [["Li", "2i", 0.3433, 0.2766, 0.4332], ["Cu", "1a", 0, 0, 0], ["P", "2i", 0.1346, 0.5774, 0.7707], ["P", "2i", 0.3315, 0.7912, 0.207], ["O", "2i", 0.0348, 0.274, 0.2011], ["O", "2i", 0.0586, 0.6612, 0.265], ["O", "2i", 0.2804, 0.9911, 0.1896], ["O", "2i", 0.3017, 0.5623, 0.6102], ["O", "2i", 0.3297, 0.6386, 0.9833], ["O", "2i", 0.4176, 0.178, 0.6583]], "relaxed_in": "r²SCAN", "before_relaxation": {"source": "a calculated one from the Alexandria database", "space_group": "P-1", "cell": {"a": 5.317, "b": 7.017, "c": 7.184, "alpha": 108.56, "beta": 94.61, "gamma": 105.59}, "sites": [["Li", "2i", 0.351, 0.2781, 0.4319], ["Cu", "1a", 0, 0, 0], ["P", "2i", 0.134, 0.5767, 0.7735], ["P", "2i", 0.3155, 0.7855, 0.2092], ["O", "2i", 0.0363, 0.276, 0.2008], ["O", "2i", 0.0506, 0.6597, 0.2673], ["O", "2i", 0.2635, 0.9851, 0.1949], ["O", "2i", 0.3037, 0.5625, 0.618], ["O", "2i", 0.3174, 0.6344, 0.9865], ["O", "2i", 0.4405, 0.1866, 0.6577]]}}, "notes_on_the_results": {"notes": ["DFT reaches this structure both by itself and after a learned potential has taken the relaxation's first steps. No distortion of lower symmetry was looked for, except any that an order of spins or orbitals brings, so the crystal may be unstable against one.", "Another state ties with parallel spins, which are shown by convention.", "The lowest orders that were compared lie within 1 meV per magnetic atom of each other, so in this method the crystal would order only below about 10 K, if at all, unless other pairs of spins couple more strongly.", "Through its 5 O, Li shares edges with 1 Li and 1 Cu, and corners with 5 P. Through its 4 O, Cu shares edges with 2 Li, and corners with 4 P. Through its 4 O, P1 shares corners with 3 Li, 1 Cu and 2 P (P–O–P 131 to 142°). Through its 4 O, P2 shares corners with 2 Li, 1 Cu and 2 P (P–O–P 131 to 142°).", "Another structure of this formula, one from the Materials Project in space group Pnma, lies 15 meV per atom above the crystal.", "The magnetic order is undecided, since the lowest states are too close to rank with confidence.", "The gap depends on the order: in r²SCAN and on the same k-points, another state, with opposed spins and no net moment, has a gap that is 0.07 eV wider.", "The band gap runs from the top of the valence bands at the zone-boundary point k = (0.5, −0.5, 0.5) in the majority spin to the bottom of the conduction bands at the zone-boundary point k = (0.5, 0, −0.5) in the other. The least direct gap within one spin lies at the zone-boundary point k = (0, 0.5, 0). Here k is in the reciprocal axes of the conventional cell.", "Without a U, the gap in r²SCAN of a compound with moments on an open d shell can be several times too narrow."]}, "run_times": {"relaxation_and_ground_state": ["The learned potential PET-MAD, first guess at the structure, which DFT may not use (19 atoms): 12 s on 4 vCPUs (Intel Xeon).", "r²SCAN single point, 16 runs (spin-polarised): from 5 s (19 atoms, 60 k-points, light settings) to 40 s (38 atoms, 105 k-points) on 16 vCPUs, summing to 3.4 min.", "r²SCAN single point (19 atoms, 48 k-points, light settings): 12 s on 4 vCPUs (Intel Xeon).", "r²SCAN relaxation, 2 runs (19 atoms, spin-polarised): 10 s (48 k-points, 9 steps) and 16 s (36 k-points, 7 steps) on 16 vCPUs.", "r²SCAN single point with band energies, 3 runs (19 atoms, 210 k-points, spin-polarised): from 17 s (bands at 15 k-points) to 37 s (bands at 51 k-points) on 16 vCPUs, summing to 87 s.", "Together these used 85 vCPU-minutes."]}}